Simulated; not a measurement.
{"formula": "HgZn3Se4", "space_group": "Pmn2_1", "property": "electric field gradients and quadrupole couplings", "method": {"name": "r²SCAN+rVV10", "program": "dft", "known_error": "These runs use's own PAW data, which differ from the ground state's."}, "notes": ["The gradients are for atoms at rest. Vzz is the tensor's principal value of largest size. A coupling is the size of eQVzz/h, for the isotope's tabulated quadrupole moment Q (Stone, IAEA, INDC(NDS)-0833, 2021). A site's number counts its element's sites in the structure's order.", "Spin–orbit coupling is left out, which can move the gradients at and beside Hg. In our tests it moved some heavy elements' by next to nothing, and Bi's in Bi₂Se₃ by over half.", "We haven't compared a gradient at Hg with measurement, so the known error doesn't cover it.", "The remaining notes are on the crystal's structure and ground state.", "Without spin–orbit coupling, a narrow gap in r²SCAN+rVV10 of a compound of Sb, Te, Hg or Tl can be too wide as well as too narrow."], "values": {"sites": {"Hg": {"Vzz_1e21_V_per_m2": -2.43, "asymmetry": 0.12, "Vzz_axis": "at 14° to its shortest bond (to Se)", "isotope": "201Hg", "quadrupole_coupling_size_MHz": 22.7, "highest_NQR_line_MHz": 11.4}, "Zn1": {"Vzz_1e21_V_per_m2": -0.96, "asymmetry": 0.13, "isotope": "67Zn", "quadrupole_coupling_size_MHz": 2.83, "highest_NQR_line_MHz": 0.845}, "Zn2": {"Vzz_1e21_V_per_m2": 0.67, "asymmetry": 0.67, "isotope": "67Zn", "quadrupole_coupling_size_MHz": 1.98, "highest_NQR_line_MHz": 0.552}, "Se1": {"Vzz_1e21_V_per_m2": 4.88, "asymmetry": 0.11}, "Se2": {"Vzz_1e21_V_per_m2": 3.56, "asymmetry": 0.34}, "Se3": {"Vzz_1e21_V_per_m2": 4.32, "asymmetry": 0.36}}}, "structure": {"cell": {"a": 8.127, "b": 7.031, "c": 6.69}, "sites": [["Hg", "2a", 0, 0.1651, 0], ["Zn", "2a", 0, 0.8261, 0.4948], ["Zn", "4b", 0.2495, 0.3357, 0.4927], ["Se", "2a", 0, 0.161, 0.3953], ["Se", "2a", 0, 0.8109, 0.86], ["Se", "4b", 0.2364, 0.6579, 0.3583]], "relaxed_in": "r²SCAN+rVV10", "starting_structure": "a calculated one from the Alexandria database"}, "ground_state": {"method": "r²SCAN+rVV10", "program": "dft", "energy_above_hull_meV_per_atom": 15, "magnetic_order": "none"}, "notes_on_the_results": {"notes": ["Among the atoms of Hg, Vzz lies along 2 different directions."]}, "run_times": {"this_property": ["r²SCAN+rVV10 single point with electric field gradients (16 atoms, 96 k-points): 47 s on 4 vCPUs (Intel Xeon)."]}}